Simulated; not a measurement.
{"formula": "ZnGa3ON3", "space_group": "P1", "property": "point defect", "of": {"defect": "F on O's site", "site": ["O", "1a", 0.4846, 0.4846, 0.7016]}, "method": {"name": "HSE06 supercell at one k-point, with the atoms held where r²SCAN left them after a search in PBEsol, and corrected for its size", "program": "VASP 6.6.1, with our DFT code for the band gap and the permittivities, and pydefect 0.10.1 for the correction"}, "notes": ["Only the nearest neighbours are listed, so longer bonds may be left out.", "The remaining notes are on the crystal's structure and ground state.", "The gap of an oxide of Zn, Cd, In or tetravalent Sn in r²SCAN is often half the real one."], "caution": "Some of these results are doubtful; see the notes after them.", "structure": {"cell": {"a": 6.395, "b": 6.395, "c": 10.393, "alpha": 90.03, "beta": 90.05, "gamma": 119.99}, "sites": [["Zn", "1a", 0, 0, 0], ["Zn", "1a", 0.1609, 0.8238, 0.2469], ["Zn", "1a", 0.4902, 0.496, 0.4992], ["Zn", "1a", 0.6615, 0.8387, 0.7503], ["Ga", "1a", 0.1494, 0.3239, 0.7559], ["Ga", "1a", 0.1569, 0.3376, 0.2557], ["Ga", "1a", 0.1579, 0.8303, 0.7543], ["Ga", "1a", 0.4832, 0.9973, 0.0055], ["Ga", "1a", 0.4829, 0.487, 0.0044], ["Ga", "1a", 0.5011, 0.0031, 0.5057], ["Ga", "1a", 0.6481, 0.828, 0.2561], ["Ga", "1a", 0.6577, 0.3231, 0.7541], ["Ga", "1a", 0.6584, 0.3285, 0.2543], ["Ga", "1a", 0.983, 0.4841, 0.5039], ["Ga", "1a", 0.985, 0.0023, 0.5061], ["Ga", "1a", 0.9913, 0.4963, 0.0042], ["O", "1a", 0.1554, 0.8286, 0.4501], ["O", "1a", 0.4846, 0.4846, 0.7016], ["O", "1a", 0.6442, 0.8216, 0.9498], ["O", "1a", 0.9831, 1.0011, 0.1995], ["N", "1a", 0.1498, 0.326, 0.4403], ["N", "1a", 0.1599, 0.338, 0.9402], ["N", "1a", 0.16, 0.8228, 0.9407], ["N", "1a", 0.4841, 0.9993, 0.69], ["N", "1a", 0.4898, 0.4957, 0.1915], ["N", "1a", 0.4992, 0.0016, 0.1899], ["N", "1a", 0.6564, 0.3294, 0.9406], ["N", "1a", 0.6594, 0.3262, 0.4404], ["N", "1a", 0.6602, 0.8367, 0.441], ["N", "1a", 0.9837, 0.4865, 0.19], ["N", "1a", 0.9896, 0.4962, 0.6905], ["N", "1a", 0.9998, 0.9996, 0.6908]], "relaxed_in": "r²SCAN", "starting_structure": "a calculated one from the Open Quantum Materials Database"}, "values": {"host_band_gap_eV": 2.61, "stable_charges": [1, 0], "transition_levels": [{"charges": "+1/0", "above_valence_band_eV": 2.58, "below_conduction_band_eV": 0.03, "kind": "shallow donor"}]}, "ground_state": {"method": "r²SCAN", "program": "our DFT code", "energy_above_hull_meV_per_atom": 32, "magnetic_order": "none"}, "notes_on_the_results": {"notes": ["Charges from +1 to −1 were calculated, in a supercell of 96 atoms whose images lie 11.1 Å apart. There, at one mean-value k-point, away from Γ, VASP relaxed 13 defect structures with PBEsol, and then, with r²SCAN, the best at each charge that the defect held. A relaxation stops, often at its first step in the second functional, once it is predicted to gain under 4 meV more in the first or 8 meV in the second, and that gain is counted. One that runs out of steps may have up to 50 meV left. The size correction (after Kumagai and Oba) uses a static permittivity of 9.6 to 10.9 by axis. Of three sites it is on the one that is lowest at a charge of +1, by 0.03 and 0.32 eV in PBEsol. Its other charges were started only there, and on another site its levels may differ. Of the four sites that O has, only three were calculated.", "VASP then ran HSE06 on two of the defect's structures and on the perfect cell, with the atoms held. Those are the states that were stable in r²SCAN or might become so, and the hybrid hasn't tested any other charge. The valence-band top is the perfect cell's highest level, moved by r²SCAN's step from its k-point to the true top, and the gap of 2.6 eV is HSE06's by our DFT code.", "As the Fermi level rises through the gap, the defect's charge goes from +1 to 0. (+1/0) is shallow: no deeper state of its electron was found, and a hydrogen-like model with a calculated band mass of 0.19 free-electron masses binds it by roughly 0.026 eV. No negative state was found to be stable in the gap.", "Counting from the valence-band top, the study from r²SCAN's energies, in the same gap, has (+1/0) shallow, about 0.026 eV from the conduction-band bottom by a hydrogen-like model.", "At a charge of +1, it has 2 Ga at 2.09 Å and 2 Zn at 2.21 to 2.33 Å, where O had 2 Ga at 1.94 Å and 2 Zn at 2.02 to 2.10 Å.", "In HSE06 some of the charge is in a band at a charge of 0, so that state is left out.", "At a charge of −1 the extra electrons spread widely from each of the search's usual starting structures that settled in PBEsol, whose conduction band lies too low. So four distorted starting structures were relaxed again at a k-point where that band lies 0.74 eV higher. The lowest structure that kept those electrons localised was relaxed in r²SCAN at the usual k-point, and kept them there too.", "These further numbers aren't settled. A state at a charge of 0 isn't counted, since some of the charge is in a band. If it is counted, then by HSE06's own states, at +1 and 0, (+1/0) lies 0.65 eV inside the conduction band. The energy of so spread an electron depends on the cell. At its one k-point, the perfect crystal's lowest empty level lies 1.01 eV above the conduction-band bottom, and the electron gains up to 0.12 eV by exchange with itself.", "A shallow level's depth isn't the hybrid's own, since the model takes its mass and permittivity from the study in r²SCAN. HSE06 often makes so wide a gap too narrow, by a few tenths of an eV or, in the widest, by over 2 eV, so levels may lie further from one edge or both than is given, and one just inside the true gap may be missed."], "on_the_method": {"known_error": "Twenty donors' levels were 0.13 eV from measured ones on average, but the eight deeper than 0.1 eV were 0.3 off and the worst 1.2."}}, "run_times": {"this_property": ["Our DFT code, r²SCAN single point (32 atoms, 32 k-points): 27 s on 4 vCPUs (Intel Xeon 6975P-C).", "Our DFT code, HSE06 single point (32 atoms, 32 k-points): 8.1 min on 16 vCPUs (AMD EPYC).", "Our DFT code, r²SCAN single point with band energies (32 atoms, 60 k-points, bands at 4 k-points): 56 s on 16 vCPUs (Intel Xeon).", "Our DFT code, r²SCAN DFPT Γ-point phonons, permittivity and Born charges with their ground state (32 atoms, 60 k-points, 120-point k-mesh for the density and further k-points of its own for the field's response): 13 min on 16 vCPUs (AMD EPYC).", "pydefect, finite-size charge corrections, 14 runs: 2 to 3 s each on 4 vCPUs, summing to 38 s.", "Its runs, timed or not, include those on the perfect crystal, and the semilocal search for the defect's structures."]}}